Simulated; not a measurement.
{"formula": "Ce5C2Cl9", "space_group": "P-1", "property": "refractive index and optical absorption", "method": {"name": "r²SCAN+U by independent particles, moved to HSE06's gap, without excitons, local fields, phonons or spin–orbit coupling", "program": "dft", "known_error": "We have no test on magnets, and in our tests on 54 other crystals with direct gaps over 1.2 eV, it missed the refractive index measured below the gap by 3% on average."}, "notes": ["Spin–orbit coupling, which is left out, splits a partly filled f shell, and may change the gap and this spectrum markedly.", "The onsets share the error of HSE06's gap. We have no test on such magnets, and in our tests on 44 magnetic insulators of 3d metals HSE06 missed the measured gap by 0.7 eV on average.", "Coordinates of k are in the reciprocal axes of the conventional cell.", "The remaining notes are on the crystal's structure and ground state.", "In our tests on UO₂, CeO₂ and CeF₃, the gap in r²SCAN+U was about 1 to 3 eV too narrow (against the measured gaps in Chen and Kaltsoyannis, J. Phys. Chem. C 126, 11426, 2022; Lukens et al., Chemical Science, 2023; and Itoh et al., Journal of Luminescence, 2009).", "r²SCAN+U can choose the wrong magnetic order, or give one to a crystal that really has none."], "caution": "The crystal's structure or ground state is in some doubt; see the notes after the results.", "structure": {"cell": {"a": 8.673, "b": 8.816, "c": 11.936, "alpha": 90.64, "beta": 84.64, "gamma": 120.97}, "sites": [["Ce", "2i", 0.1131, 0.2942, 0.5069], ["Ce", "2i", 0.1526, 0.7337, 0.7414], ["Ce", "2i", 0.1932, 0.3965, 0.9932], ["Ce", "2i", 0.2099, 0.1122, 0.2166], ["Ce", "2i", 0.3937, 0.6288, 0.2699], ["C", "2i", 0.1413, 0.3274, 0.3105], ["C", "2i", 0.1608, 0.3575, 0.188], ["Cl", "1a", 0, 0, 0], ["Cl", "1h", 0.5, 0.5, 0.5], ["Cl", "2i", 0.0303, 0.6586, 0.2579], ["Cl", "2i", 0.1926, 0.1053, 0.7231], ["Cl", "2i", 0.1792, 0.7197, -0.0224], ["Cl", "2i", 0.226, 0.6743, 0.5046], ["Cl", "2i", 0.2166, 0.0415, 0.4479], ["Cl", "2i", 0.4185, 0.5785, 0.7701], ["Cl", "2i", 0.4534, 0.2841, -0.0305], ["Cl", "2i", 0.4742, 0.9894, 0.2299]], "relaxed_in": "r²SCAN+U (U = 1 eV on Ce)", "starting_structure": "a calculated one from the Materials Project"}, "values": {"refractive_index_at_long_wavelengths": 2.19, "electronic_permittivity": 4.81, "refractive_index_at_589_nm": 2.4, "refractive_index_at_589_nm_by_polarisation": {"at 27° from a": 2.28, "at 58° from b": 2.31, "at 3° from c": 2.6}, "birefringence_at_long_wavelengths": 0.186, "birefringence_at_589_nm": 0.325, "abbe_number": null, "onset_of_direct_absorption_at_1_per_μm_eV": 2.44, "onset_above_band_gap_eV": 0.01, "onset_of_direct_absorption_at_10_per_μm_eV": 2.56, "direct_absorption_at_589_nm_per_μm": 0, "efficiency_of_an_ideal_solar_cell_0.5_μm_thick_by_direct_absorption_percent": 13.5}, "ground_state": {"method": "r²SCAN+U", "program": "dft", "energy_above_hull_meV_per_atom": 0, "magnetic_order": "ferrimagnetic", "kind_of_order_is_decided_in_this_method": false}, "notes_on_the_results": {"notes": ["Every transition is moved up by 0.86 eV, which makes the least direct gap 2.44 eV, as in HSE06. That is also its band gap, to within 0.02 eV.", "The transition across r²SCAN+U's least direct gap, at the zone-boundary point k = (0.5, 0, 0), is weak: its Kane energy 2|p|²/m is 0.17 eV, as a mean over polarisations. Several states lie at each end, and the Kane energy is summed over those at one end. The first transition at that point whose mean Kane energy is 1 eV or more lies 1.84 eV higher.", "The polarisations' onsets lie close together: their spread, from where one reaches 1 per μm to where all do, is 0.02 eV.", "Up to 9 eV, the mean ε₂, smoothed by 0.1 eV, has peaks of 2.2 at 2.6 eV, 3.3 at 3.3 eV, 2.4 at 4.2 eV and 1.9 at 5.8 eV.", "The mean index rises by 0.3925 from 656 to 486 nm, for an Abbe number of 3.6, which doesn't count, since the crystal absorbs at or near those wavelengths.", "Sunlight (AM1.5G) offers 7.1 mA/cm² above the band gap of 2.43 eV, of which a film 500 nm thick on a mirror, with no reflection at its front, absorbs 6.9. With only the radiative loss of a perfect absorber with that gap, a film's efficiency would be 13.5%.", "In a magnet one shift for all transitions is crude, and those within an ion's own shell, which colour many such crystals, are missing. Local fields, which are strong in a molecule or a molecular ion, would lower the index most along its bonds, and can halve the birefringence. r²SCAN+U misplaces the f levels of Ce, so the transitions from or to them are unreliable.", "The remaining notes are on the crystal's structure and ground state.", "The crystal's relaxation moved far from the starting structure.", "The magnetic order is undecided, since the lowest states are too close to rank with confidence."]}, "run_times": {"this_property": ["HSE06 single point with band energies, with its SCF unconverged, 2 runs (32 atoms, 12 k-points, bands at 9 k-points, spin-polarised): 3.0 to 4.9 min each on 32 vCPUs (AMD EPYC).", "PBEsol+U single point, with its SCF unconverged, 2 runs (32 atoms, 4 k-points, spin-polarised): 9.2 to 13 min each on 16 vCPUs (AMD EPYC).", "PBEsol+U single point (32 atoms, 4 k-points, spin-polarised): 21 min on 16 vCPUs (AMD EPYC).", "PBEsol+U single point (32 atoms, 4 k-points, spin-polarised): 1.7 min on 4 vCPUs (AMD EPYC).", "PBEsol+U search for the lowest filling of the orbitals (32 atoms, 4 k-points, spin-polarised, light settings): 20 min on 16 vCPUs (AMD EPYC).", "HSE06 single point with band energies (32 atoms, 12 k-points, bands at 9 k-points, spin-polarised): 66 min on 32 vCPUs (AMD EPYC).", "r²SCAN+U single point with independent-particle optics, with its SCF unconverged, 2 runs (32 atoms, 75 k-points, spin-polarised): 44 min (1 k-point for the optics, 175 empty bands) and 55 min (262 empty bands) on 16 vCPUs (AMD EPYC).", "r²SCAN+U single point with independent-particle optics, 2 runs (32 atoms, 75 k-points, spin-polarised): 34 min (1 k-point for the optics, 175 empty bands) and 99 min (262 empty bands, k·p interpolation between the k-points) on 32 vCPUs.", "Together these used 153 vCPU-hours."]}}